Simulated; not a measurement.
{"formula": "C3H8S2", "space_group": "P2_1/c", "property": "Bader charges", "method": {"name": "r²SCAN+rVV10, with Bader's analysis of the density", "program": "our DFT code", "known_error": "In our tests on over 100 crystals, our DFT code's and VASP's mean charges of an element differed by 0.01 e in the median, and by about 0.3 e at most, in perchlorates, where our DFT code's match a calculation with all the electrons."}, "notes": ["Sites are numbered by element in the order of the structure's list, and are given only where an element's atoms differ by 0.05 e or more.", "A Bader charge is not an oxidation state: in a salt it's usually smaller, and in an alloy it also counts how the atoms share the space.", "Our own script averages the atoms' charges, and gives any maximum of the density on a bond between two like atoms of a non-metal or metalloid to those atoms.", "The remaining notes are on the crystal's structure and ground state.", "In a crystal of molecules, the gap in r²SCAN+rVV10 was typically 35 to 45% narrower than by G₀W₀ in our tests."], "structure": {"cell": {"a": 6.812, "b": 10.389, "c": 7.793, "beta": 108.54}, "sites": [["C", "4e", 0.0824, 0.2153, 0.2195], ["C", "4e", 0.2264, 0.6084, 0.9334], ["C", "4e", 0.4098, 0.5631, 0.6689], ["H", "4e", 0.0355, 0.6648, 0.2386], ["H", "4e", 0.0816, 0.1807, 0.087], ["H", "4e", 0.2333, 0.1976, 0.3197], ["H", "4e", 0.2395, 0.6617, 0.0576], ["H", "4e", 0.2616, 0.5074, 0.9689], ["H", "4e", 0.2502, 0.5539, 0.5799], ["H", "4e", 0.4706, 0.0308, 0.2235], ["H", "4e", 0.4953, 0.1018, 0.9082], ["S", "4e", 0.0374, 0.1137, 0.7159], ["S", "4e", 0.4221, 0.676, 0.8475]], "relaxed_in": "r²SCAN+rVV10", "starting_structure": "a calculated one from the Materials Project"}, "values": {"mean_charges_e": {"C": -0.17, "H": 0.07, "S": -0.01}, "charges_of_unlike_sites_e": {"C1": -0.16, "C2": -0.21, "C3": -0.15}, "mean_basin_volumes_Å3": {"C": 10.2, "H": 6.1, "S": 25.6}}, "ground_state": {"method": "r²SCAN+rVV10", "program": "our DFT code", "energy_above_hull_meV_per_atom": 65, "magnetic_order": "none"}, "run_times": {"this_property": ["Our DFT code, r²SCAN+rVV10 single point with Bader charges (52 atoms, 90 k-points): 22 s on 16 vCPUs (AMD EPYC)."]}}